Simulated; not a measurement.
{"formula": "BiVO4", "space_group": "I4_1/a", "property": "relaxed structure and ground state", "method": {"name": "HSEsol", "program": "dft", "in_general": "The crystal is relaxed with density functional theory in a plane-wave PAW code, using HSEsol, a hybrid of PBEsol with a quarter of exact exchange at short range, with spin. DFT starts from a learned potential's guess (PET-MAD or PET-OMat) where that lies near the starting structure, and from the starting structure too where the guess goes far. A few collinear magnetic orders are tried wherever a moment survives, and the relaxation keeps the starting symmetry unless such an order lowers it. All this is at 0 K, for perfectly ordered crystals, without zero-point energy, spin–orbit coupling, a Hubbard U or long-range dispersion forces. Here r²SCAN relaxes each crystal first and searches its magnetic orders. HSEsol then relaxes it again on a coarser k-mesh, and its energy is corrected to the usual mesh by the change that r²SCAN shows between the two. In HSE06, where we tested it, that leaves an error of about 2 meV per atom in an insulator, and up to 20 in a metal. Where both functionals give a crystal no moments and a gap of over 0.15 eV, and r²SCAN shows that the coarser mesh displaces its structure, that is corrected in the same way.", "caveats": ["Spin–orbit coupling, which is left out, may narrow this gap. In our tests on 266 insulators with bismuth, pooled over methods from PBE and r²SCAN to hybrids and G₀W₀, it took 0.45 eV off the gap in the median, and up to 1.7.", "HSEsol keeps HSE06's screening length, which HSE06's authors chose partly by its agreement with 13 solids' measured band gaps, and this crystal may have been among them."]}, "values": {"volume_Å3_per_atom": 12.32, "density_g_per_cm3": 7.28, "formation_energy_eV_per_atom": -2.01, "band_gap_eV": 3.29, "least_direct_gap_eV": 3.38, "magnetic_order": "none"}, "structure": {"origin_choice": 2, "cell": {"a": 5.071, "c": 11.5}, "sites": [["Bi", "4a", 0, 0.25, 0.125], ["V", "4b", 0, 0.25, 0.625], ["O", "16f", 0.1383, -0.0014, 0.2964]], "relaxed_in": "HSEsol", "starting_structure": "a calculated one from the Materials Project", "before_relaxation": {"space_group": "I4_1/a", "origin_choice": 2, "cell": {"a": 5.122, "c": 11.592}, "sites": [["Bi", "4a", 0, 0.25, 0.125], ["V", "4b", 0, 0.25, 0.625], ["O", "16f", 0.141, 0, 0.2959]]}}, "measured": ["Measured at 295 K, in space group C2/c: a = 7.247 Å, b = 11.697 Å, c = 5.090 Å and β = 134.22° (Sleight et al., Materials Research Bulletin, 1979; COD 9013437). The relaxed volume is 4.4% smaller. The relaxed crystal is more symmetric than the measured one: its cell's shape differs by strains of up to 1.2%, and its atoms are displaced by up to 0.10 Å."], "notes_on_the_results": {"notes": ["Relaxed BiVO₄: space group I4_1/a, 12 atoms in the primitive cell, 12.32 Å³ per atom, 7.28 g/cm³", "Neighbours: Bi has 8 O (4 at 2.41 and 4 at 2.45 Å) [BiO₈ triangular dodecahedron]. V has 4 O at 1.70 Å [VO₄ tetrahedron, angles 106 to 116°]. O has 1 V at 1.70 Å and 2 Bi at 2.41 and 2.45 Å. The shortest Bi–V distance is 3.59 Å, Bi–Bi 3.83 Å and V–V 3.83 Å.", "Formation energy: −2.010 eV per atom, from rhombohedral Bi (space group R-3m), bcc V (space group Im-3m, ferromagnetic in the lowest state that our search found in HSEsol, unlike the real metal) and O₂ molecules.", "Magnetism: no moments.", "r²SCAN had relaxed the crystal to 12.70 Å³ per atom.", "Band gap (HSEsol): 3.29 eV, indirect, from a point near k = (0.34, 0.34, 0) to a point near k = (0.09, 0.5, 0). The least direct gap is 3.38 eV, at a point near k = (0.11, 0.46, 0). Spin–orbit coupling, which is left out, may narrow this gap. In our tests on 266 insulators with bismuth, pooled over methods from PBE and r²SCAN to hybrids and G₀W₀, it took 0.45 eV off the gap in the median, and up to 1.7. On this structure r²SCAN's gap is 2.46 eV, and its least direct gap is 2.55 eV. Here k is in the reciprocal axes of the conventional cell."]}, "run_times": {"this_calculation": ["The learned potential PET-OMat, first guess at the structure, which DFT may not use (12 atoms): 10 s on 4 vCPUs (AMD EPYC).", "r²SCAN single point, 4 runs (12 atoms): from 6 s (32 k-points) to 14 s (256 k-points) on 4 vCPUs, summing to 42 s.", "r²SCAN relaxation (12 atoms, 75 k-points, 6 steps): 12 s on 4 vCPUs (AMD EPYC).", "HSEsol relaxation (12 atoms, 32 k-points, 6 steps): 58 s on 16 vCPUs (AMD EPYC).", "r²SCAN single point with band energies, 3 runs (12 atoms, 75 k-points): from 14 s (bands at 58 k-points) to 16 s (bands at 60 k-points) on 4 vCPUs (AMD EPYC), summing to 45 s.", "HSEsol single point with band energies (12 atoms, 75 k-points, bands at 5 k-points): 35 s on 16 vCPUs (AMD EPYC).", "Together these used 32 vCPU-minutes."]}}